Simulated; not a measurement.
{"formula": "Y2Pd3P", "space_group": "Fmmm", "property": "optical response and colour of a metal", "method": {"name": "r²SCAN", "program": "dft", "known_error": "In our tests on 21 metals, its reflectance near 633 nm missed the measured one by 4 percentage points in the median, but by 19 to 28 in copper, TiN and AuAl₂, and in an earlier test by 38 in VN."}, "notes": ["The spectrum is that of independent particles, without local fields or spin–orbit coupling. The free electrons' damping isn't calculated, but taken as 0.1 eV. The transitions between bands are smeared by 0.1 eV, and their lifetimes, which would smooth peaks and dips, are left out.", "A reflectance is a flat surface's at normal incidence, and the colour is that of its mirror reflection in daylight. They and ε are means over polarisations. The film is free-standing and has that mean ε, and the sunlight is AM1.5G. The sphere is far smaller than the wavelength, and a value for a range is a mean over photon energy.", "The lowest plasmon is taken as the first energy at which ε₁ rises through zero with an ε₂ under 2, or under 5 if that zero is sharp. The strongest peak of energy loss can lie far higher. Over 8 eV ε₁ often grazes zero, so the plasmon can be many eV wide, and another zero could have counted. Its energy hasn't been tested against measurement."], "values": {"unscreened_plasma_energy_of_free_electrons_eV": 2.55, "least_unscreened_plasma_energy_over_polarisations_eV": 1.0, "polarisation_of_plasmon_and_onset": "along c", "lowest_plasmon_eV": 12.09, "interband_onset_eV": null, "reflectance_percent": {"450 nm": 45, "550 nm": 55, "633 nm": 58, "650 nm": 58}, "permittivity_at_633_nm": {"ε1": -4.8, "ε2": 21}, "interband_ε2": {"0.5 eV": 48, "0.75 eV": 40, "1 eV": 33, "1.25 eV": 30, "1.5 eV": 25, "2 eV": 20, "3 eV": 9.9, "5 eV": 7.6}, "plasmonic_quality_−ε1/ε2_at_633_nm": 0.23, "colour_CIELAB": {"L*": 79, "a*": 1, "b*": 10, "C*": 10}, "sunlight_absorbed_by_an_opaque_piece_percent": 42, "daylight_through_a_10_nm_film_percent": 29, "width_of_hyperbolic_range_eV": 0.0, "absorption_of_a_small_sphere_in_water_um2_per_um3": {"400 to 700 nm": 21, "700 to 1350 nm": 5.1}, "mean_interband_ε2_from_800_to_2500_nm": 34}, "structure": {"cell": {"a": 7.347, "b": 8.508, "c": 15.061}, "sites": [["Y", "8f", 0.25, 0.25, 0.25], ["Y", "8g", 0.2436, 0, 0], ["Pd", "8i", 0, 0, 0.178], ["Pd", "16m", 0, 0.2366, 0.4129], ["P", "8i", 0, 0, 0.3341]], "relaxed_in": "r²SCAN", "starting_structure": "a guess, made by putting other elements into a known structure and scaling its cell"}, "ground_state": {"method": "r²SCAN", "program": "dft", "energy_above_hull_meV_per_atom": 183, "magnetic_order": "none"}, "notes_on_the_results": {"notes": ["The free electrons' plasma energy is 2.55 eV (1.0 along a, 3.0 along b and 3.1 along c). The plasmon is given for light polarised along c, where the crystal conducts best. That polarisation's ε₁ first rises through zero at 2.79 eV, but with an ε₂ of 10 that is too damped to count as a plasmon. The lowest zero that is sharp, or has little loss, is the plasmon at 12.09 eV.", "For light polarised along c, the ε₂ of the transitions between bands is already over 1 at 0.3 eV, the lowest energy that is looked at, so no onset is given. A clear window, in which it stays under 1 just above the plasmon, is looked for only where the plasmon lies under 5 eV.", "At 633 nm, by axis, ε is −7.1 + 30i along a, −6.3 + 19i along b and −1.1 + 15i along c. Depending on the polarisation, it reflects 64% along a, 60% along b and 50% along c, a contrast of 14 points.", "The absorption of a small sphere of it in water has no strong, clear peak between 0.5 and 5 eV, but rises to 67 μm² per μm³ by 5 eV. The sphere's plasmon needs ε₁ near −3.5 and a small ε₂.", "From 0.3 eV, the lowest energy that is looked at, to 1.87 eV, ε₁ is negative for one polarisation and positive for another, and that is the widest of several such stretches. But to count as hyperbolic it has to be larger in size than ε₂ in both, and no such range is 0.05 eV wide. Within that stretch it comes nearest at 0.36 eV, where ε is 22 + 10i along a, −87 + 119i along b and −82 + 131i along c."]}, "run_times": {"this_property": ["r²SCAN single point with independent-particle optics (12 atoms, 256 k-points, 200 bands, k·p interpolation between the k-points): 2.6 min on 4 vCPUs (AMD EPYC)."]}}